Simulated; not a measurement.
{"formula": "La3Cu4Ge4", "space_group": "Immm", "property": "electric field gradients and quadrupole couplings", "method": {"name": "r²SCAN", "program": "dft", "known_error": "In our tests on 74 crystals, 83 quadrupole couplings of various elements lay typically 10% from the measured ones, and within 25% four times in five, though small ones can be far off."}, "notes": ["The gradients are for atoms at rest. Vzz is the tensor's principal value of largest size. A coupling is the size of eQVzz/h, for the isotope's tabulated quadrupole moment Q (Stone, IAEA, INDC(NDS)-0833, 2021). A site's number counts its element's sites in the structure's order.", "At La1, La2, Ge1 and Ge2, a coarser mesh of k-points may change the gradient by up to a quarter, or by 0.04 × 10²¹ V/m² where it is small."], "caution": "Some of these results are doubtful; see the notes after them.", "values": {"sites": {"La1": {"Vzz_1e21_V_per_m2": 4.72, "asymmetry": 0.47, "isotope": "139La", "quadrupole_coupling_size_MHz": 23.5, "highest_NQR_line_MHz": 4.93}, "La2": {"Vzz_1e21_V_per_m2": 6.75, "asymmetry": 0.49, "isotope": "139La", "quadrupole_coupling_size_MHz": 33.6, "highest_NQR_line_MHz": 7.03}, "Cu": {"Vzz_1e21_V_per_m2": -1.98, "asymmetry": 0.5, "Vzz_axis": "at 34° to its shortest bond (to Cu)", "isotope": "63Cu", "quadrupole_coupling_size_MHz": 10.5, "highest_NQR_line_MHz": 5.49}, "Ge1": {"Vzz_1e21_V_per_m2": 7.25, "asymmetry": 0.89, "isotope": "73Ge", "quadrupole_coupling_size_MHz": 34.4, "highest_NQR_line_MHz": 5.35}, "Ge2": {"Vzz_1e21_V_per_m2": -7.47, "asymmetry": 0.95, "isotope": "73Ge", "quadrupole_coupling_size_MHz": 35.4, "highest_NQR_line_MHz": 5.45}}}, "structure": {"cell": {"a": 4.414, "b": 6.796, "c": 14.53}, "sites": [["La", "2a", 0, 0, 0], ["La", "4j", 0.5, 0, 0.3636], ["Cu", "8l", 0, 0.3191, 0.338], ["Ge", "4h", 0, 0.1843, 0.5], ["Ge", "4i", 0, 0, 0.2157]], "relaxed_in": "r²SCAN", "starting_structure": "a calculated one from the Alexandria database"}, "ground_state": {"method": "r²SCAN", "program": "dft", "energy_above_hull_meV_per_atom": 49, "magnetic_order": "none"}, "notes_on_the_results": {"notes": ["By Löwdin's projections, Cu's d orbitals hold 9.72 electrons, and dxy + dx²−y² − (dxz + dyz)/2 − dz² is +0.01, with z along the axis of Vzz. These counts move charge from anions to cations, so they compare only between sites with like neighbours, and to about 0.03 electron. A positive imbalance makes Vzz more positive, but uneven p orbitals, which aren't counted, often outweigh it.", "Where the asymmetry is near 1, Vzz's sign and axis say little.", "The remaining notes are on the crystal's structure and ground state.", "The crystal lies 49 meV per atom above another structure of this formula, one from OQMD in space group Immm too but with its atoms arranged differently."]}, "run_times": {"this_property": ["r²SCAN single point with electric field gradients (11 atoms, 960 k-points): 18 s on 16 vCPUs (Intel Xeon).", "r²SCAN single point with electric field gradients (11 atoms, 432 k-points): 77 s on 4 vCPUs (Intel Xeon).", "r²SCAN single point (11 atoms, 432 k-points): 78 s on 4 vCPUs (Intel Xeon).", "Together these used 15 vCPU-minutes."]}}